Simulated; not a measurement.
{"material": "amorphous Si₇₅Al₂₅ oxynitride with 71% N", "family": "silicate glasses and oxynitrides", "design": {"base": "Si", "second": "Al", "second_percent": 25, "third": null, "third_percent": 0, "fourth": null, "fourth_percent": 0, "nitrogen": 71}, "nominal_atomic_percent": {"Al": 10.49, "N": 41.22, "O": 16.83, "Si": 31.46}, "method": "One cell of this glass, which learned potentials quenched from the melt and DFT then relaxed. One cell's values scatter about the glass's. Springs kept the hot anions from pairing. So fast a quench leaves more disorder than a real glass has, and the composition may really crystallise or unmix. VASP then calculated the cells in r²SCAN+rVV10 at one k-point, without spin. A cell counts as relaxed if no force is over 0.15 eV/Å. A learned potential proposes how the ions follow a strain or a field, and directions in which it slides are pinned. That can leave one cell's modulus a fifth too high. The moduli are Voigt's averages, an upper bound. Neighbours are counted within 1.32 times the cation's usual distance to its three nearest anions, and their means are over the cations. The mean bond length averages each kind of bond's median. The formation energy is from the elements' crystals and molecules, whose runs had their own cutoff and k-meshes, with no correction. The electrons' responses are plain r²SCAN's. The spectrum is of independent electrons on a finer mesh, with the empty bands raised by HSE06's shift. Tauc's line is fitted where α is 30,000 to 200,000 per cm, and no gap is given where it ends well below the cells' lowest transitions. The index is at 633 nm, from ε∞ in a finite field, with that spectrum's dispersion.", "check_against_measurements": {"summary": "Against measurements on dense films and bulk glasses of oxides and oxynitrides, this method's mean error, and its root-mean-square error in a change, were: density 1% low and 5% (45 cases); Young's modulus 18% low and 21% (29 cases); index 1% high and 3% (34 cases); dielectric constant κ 3% low and 37% (76 cases); Tauc gap 13% low and 23% (31 cases, and 1 with no value). Over amorphous materials of all sorts, they were 1% high and 2% for 50 bond lengths, and 1% high and 13% for 53 coordination numbers. No formation energy or thermal conductivity was compared.", "properties": {"density": {"bar": "met", "least_change_taken_as_resolved": "12%"}, "Young's modulus": {"bar": "missed, with an error in a change of 21% (23% among films), against a bar of 11% and 64% for predicting no change", "least_change_taken_as_resolved": "26%"}, "refractive index": {"bar": "missed, with an error in a change of 4.1% among films, against a bar of 3.5% and 19% for predicting no change", "least_change_taken_as_resolved": "7%"}, "dielectric constant κ": {"bar": "missed, with an error in a change of 37% (45% among films), against a bar of 15% and 90% for predicting no change", "least_change_taken_as_resolved": "45%"}, "Tauc gap": {"bar": "missed, with an error in a change of 23%, against a bar of 9% and 39% for predicting no change", "least_change_taken_as_resolved": "26%"}, "mean bond length": {"bar": "missed, with an error in a change of 2.7% among films, against a bar of 2% and 22% for predicting no change", "least_change_taken_as_resolved": "4%"}, "mean coordination number": {"bar": "missed, with an error in a change of 13% (15% among films), against a bar of 10% and 69% for predicting no change", "least_change_taken_as_resolved": "17%"}}}, "atoms_in_the_cell": {"Al": 11, "N": 41, "O": 17, "Si": 31}, "density_g_per_cm3": 2.955, "youngs_modulus_gpa": 203.185, "mean_coordination": 4.119, "mean_bond_length_angstrom": 1.761, "formation_energy_ev_per_atom": -1.648, "static_dielectric_constant": 7.719, "refractive_index": 1.894, "tauc_gap_ev": 5.069, "bulk_modulus_gpa": 147.385, "shear_modulus_gpa": 79.979, "electronic_dielectric_constant": 3.505, "hse06_gap_between_levels_at_gamma_ev": 4.28, "failures": [], "structure_from_the_learned_potential": {"cubic_cell_side_angstrom": 10.43, "positions_angstrom": {"Al": [[1.125, 4.442, 0.816], [6.242, 7.344, 1.404], [1.641, 4.831, 8.487], [6.086, 4.421, 0.953], [0.505, 4.869, 6.068], [3.885, 3.446, 10.21], [1.523, 7.834, 1.371], [4.896, 6.137, 8.983], [3.076, 4.929, 2.56], [8.618, 4.721, 1.442], [2.51, 0.347, 0.668]], "N": [[9.802, 9.424, 7.96], [2.83, 9.211, 1.578], [1.704, 0.098, 9.459], [6.542, 10.188, 10.284], [9.506, 6.333, 1.158], [10.037, 3.272, 0.873], [0.889, 6.144, 7.327], [6.925, 5.702, 1.936], [7.173, 9.671, 4.796], [5.575, 7.815, 3.057], [9.584, 3.621, 5.764], [2.592, 2.017, 4.876], [8.438, 1.128, 6.549], [3.719, 5.915, 3.914], [8.72, 4.413, 3.256], [7.837, 4.06, 10.066], [6.473, 2.69, 1.605], [6.777, 8.699, 7.995], [5.522, 1.246, 5.802], [4.47, 9.954, 8.98], [7.294, 3.799, 7.282], [8.437, 7.223, 3.7], [5.316, 4.455, 9.618], [3.267, 1.337, 7.404], [4.11, 1.57, 0.468], [0.739, 7.878, 10.044], [5.464, 7.446, 10.183], [4.63, 3.725, 6.66], [5.793, 2.028, 8.669], [4.212, 9.974, 4.198], [1.974, 8.111, 3.942], [8.169, 7.551, 6.368], [7.717, 2.009, 4.142], [10.321, 2.134, 3.452], [5.782, 6.133, 7.378], [0.116, 5.045, 9.614], [4.289, 4.058, 1.522], [8.688, 0.878, 1.566], [0.001, 8.654, 2.345], [6.384, 5.432, 4.791], [9.878, 9.411, 5.12]], "O": [[1.956, 5.941, 1.516], [3.09, 6.22, 8.631], [1.638, 0.038, 3.687], [3.071, 7.117, 6.103], [1.578, 3.589, 7.046], [9.55, 2.739, 8.404], [1.95, 3.539, 2.599], [0.736, 0.994, 6.622], [2.129, 8.78, 7.819], [8.758, 7.165, 9.056], [5.446, 7.866, 5.451], [7.826, 8.481, 1.377], [1.315, 1.33, 1.642], [6.517, 0.17, 2.43], [4.465, 1.93, 3.276], [2.251, 3.826, 9.882], [1.206, 5.576, 4.645]], "Si": [[7.608, 5.635, 3.592], [4.179, 1.207, 4.686], [10.114, 1.795, 1.758], [5.972, 4.69, 6.432], [4.879, 2.163, 7.15], [0.579, 9.167, 3.856], [7.188, 0.892, 5.368], [5.3, 0.838, 9.778], [4.818, 2.465, 1.846], [1.981, 2.068, 6.499], [5.794, 8.889, 9.377], [1.59, 2.084, 3.395], [5.682, 9.083, 4.181], [9.456, 3.693, 9.707], [2.245, 7.077, 7.466], [8.484, 8.277, 7.919], [7.526, 10.097, 1.198], [6.635, 3.597, 8.886], [9.836, 0.071, 6.548], [5.212, 6.579, 4.222], [7.348, 1.62, 2.544], [6.467, 7.514, 6.786], [8.697, 2.843, 6.988], [8.44, 8.427, 4.946], [2.405, 6.65, 4.683], [9.134, 7.63, 2.179], [2.923, 9.375, 3.245], [9.121, 3.098, 4.216], [9.99, 6.636, 9.975], [2.976, 10.329, 8.32], [0.782, 9.174, 8.972]]}}, "structure_relaxed_by_dft": {"cubic_cell_side_angstrom": 10.42, "positions_angstrom": {"Al": [[1.12, 4.436, 0.823], [6.224, 7.338, 1.417], [1.625, 4.837, 8.483], [6.081, 4.407, 0.965], [0.505, 4.868, 6.063], [3.867, 3.448, 10.195], [1.527, 7.834, 1.351], [4.898, 6.122, 8.984], [3.067, 4.928, 2.548], [8.607, 4.727, 1.443], [2.521, 0.345, 0.655]], "N": [[9.798, 9.418, 7.947], [2.85, 9.199, 1.566], [1.712, 0.093, 9.437], [6.525, 10.182, 10.279], [9.487, 6.336, 1.155], [10.028, 3.272, 0.884], [0.884, 6.145, 7.326], [6.91, 5.696, 1.949], [7.171, 9.659, 4.8], [5.558, 7.808, 3.066], [9.588, 3.613, 5.767], [2.589, 2.035, 4.9], [8.429, 1.131, 6.547], [3.714, 5.903, 3.906], [8.711, 4.398, 3.251], [7.82, 4.037, 10.081], [6.428, 2.683, 1.653], [6.782, 8.694, 7.992], [5.515, 1.288, 5.742], [4.474, 9.932, 8.951], [7.301, 3.818, 7.284], [8.434, 7.22, 3.697], [5.314, 4.439, 9.622], [3.278, 1.343, 7.404], [4.097, 1.579, 0.41], [0.738, 7.876, 10.031], [5.467, 7.433, 10.178], [4.629, 3.738, 6.669], [5.82, 2.014, 8.626], [4.213, 9.942, 4.226], [1.972, 8.123, 3.962], [8.18, 7.541, 6.366], [7.731, 2.003, 4.139], [10.331, 2.122, 3.451], [5.786, 6.131, 7.385], [0.105, 5.039, 9.603], [4.281, 4.051, 1.521], [8.676, 0.887, 1.557], [0.007, 8.659, 2.336], [6.381, 5.418, 4.796], [9.874, 9.425, 5.112]], "O": [[1.948, 5.95, 1.508], [3.094, 6.221, 8.627], [1.659, 0.06, 3.671], [3.082, 7.092, 6.094], [1.568, 3.595, 7.059], [9.528, 2.72, 8.415], [1.937, 3.545, 2.585], [0.744, 1.001, 6.633], [2.127, 8.771, 7.79], [8.743, 7.157, 9.054], [5.465, 7.845, 5.457], [7.813, 8.474, 1.378], [1.317, 1.32, 1.607], [6.509, 0.167, 2.442], [4.228, 1.793, 3.144], [2.238, 3.832, 9.872], [1.197, 5.571, 4.636]], "Si": [[7.609, 5.628, 3.598], [4.147, 1.198, 4.664], [10.117, 1.79, 1.76], [5.973, 4.699, 6.435], [4.884, 2.168, 7.125], [0.583, 9.176, 3.847], [7.189, 0.892, 5.354], [5.296, 0.844, 9.737], [4.776, 2.446, 1.824], [1.987, 2.079, 6.515], [5.796, 8.875, 9.373], [1.614, 2.076, 3.4], [5.681, 9.069, 4.196], [9.441, 3.683, 9.712], [2.247, 7.065, 7.451], [8.485, 8.267, 7.913], [7.512, 10.094, 1.199], [6.629, 3.59, 8.881], [9.831, 0.083, 6.544], [5.204, 6.561, 4.222], [7.343, 1.623, 2.548], [6.481, 7.501, 6.789], [8.691, 2.842, 6.987], [8.441, 8.423, 4.944], [2.4, 6.646, 4.671], [9.131, 7.632, 2.177], [2.941, 9.356, 3.239], [9.133, 3.092, 4.215], [9.979, 6.631, 9.968], [2.98, 10.315, 8.302], [0.786, 9.165, 8.957]]}}, "run_times": ["melt and quench on the learned potential PET-MAD-S 1.6 (with VASP's single points, to correct its pressure), 6 runs (98 to 100 atoms): 3,131 to 7,920 s each on 4 vCPUs (AMD EPYC, Intel Xeon).", "r²SCAN+rVV10 relaxation in VASP, 6 runs (98 to 100 atoms): 216 to 509 s each on 16 vCPUs (AMD EPYC, Intel Xeon).", "r²SCAN response to a field in VASP, 4 runs (98 to 100 atoms): 552 to 661 s each on 16 vCPUs (AMD EPYC, Intel Xeon).", "r²SCAN+rVV10 force constants in VASP, 4 runs (98 to 100 atoms): 385 to 934 s each on 16 vCPUs (AMD EPYC, Intel Xeon).", "r²SCAN+rVV10 elastic constants in VASP, 6 runs (98 to 100 atoms): 554 to 1,428 s each on 16 vCPUs (AMD EPYC, Intel Xeon).", "HSE06 levels in VASP, 4 runs (98 to 100 atoms): 115 to 130 s each on 16 vCPUs (AMD EPYC, Intel Xeon).", "r²SCAN optical spectrum in VASP, 4 runs (98 to 100 atoms): 428 to 830 s each on 16 vCPUs (AMD EPYC, Intel Xeon)."]}